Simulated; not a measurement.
{"formula": "CaZn10Ga2", "space_group": "Fmmm", "property": "optical response and colour of a metal", "method": {"name": "r²SCAN", "program": "dft", "known_error": "In our tests on 21 metals, its reflectance near 633 nm missed the measured one by 4 percentage points in the median, but by 19 to 28 in copper, TiN and AuAl₂, and in an earlier test by 38 in VN."}, "notes": ["The spectrum is that of independent particles, without local fields or spin–orbit coupling. The free electrons' damping isn't calculated, but taken as 0.1 eV. The transitions between bands are smeared by 0.1 eV, and their lifetimes, which would smooth peaks and dips, are left out.", "A reflectance is a flat surface's at normal incidence, and the colour is that of its mirror reflection in daylight. They and ε are means over polarisations. The film is free-standing and has that mean ε, and the sunlight is AM1.5G. The sphere is far smaller than the wavelength, and a value for a range is a mean over photon energy.", "The lowest plasmon is taken as the first energy at which ε₁ rises through zero with an ε₂ under 2, or under 5 if that zero is sharp. The strongest peak of energy loss can lie far higher. Over 8 eV ε₁ often grazes zero, so the plasmon can be many eV wide, and another zero could have counted. Its energy hasn't been tested against measurement."], "structure": {"cell": {"a": 5.299, "b": 12.448, "c": 12.454}, "sites": [["Ca", "4a", 0, 0, 0], ["Zn", "8d", 0.25, 0, 0.25], ["Zn", "16m", 0, 0.1084, 0.3886], ["Zn", "16m", 0, 0.1762, 0.1805], ["Ga", "8e", 0.25, 0.25, 0]], "relaxed_in": "r²SCAN", "starting_structure": "a calculated one from the Alexandria database"}, "values": {"unscreened_plasma_energy_of_free_electrons_eV": 5.88, "least_unscreened_plasma_energy_over_polarisations_eV": 5.13, "polarisation_of_plasmon_and_onset": "along a", "lowest_plasmon_eV": 12.26, "interband_onset_eV": null, "reflectance_percent": {"450 nm": 77, "550 nm": 78, "633 nm": 77, "650 nm": 77}, "permittivity_at_633_nm": {"ε1": -27, "ε2": 36}, "interband_ε2": {"0.5 eV": 86, "0.75 eV": 101, "1 eV": 88, "1.25 eV": 72, "1.5 eV": 51, "2 eV": 34, "3 eV": 13, "5 eV": 3.1}, "plasmonic_quality_−ε1/ε2_at_633_nm": 0.74, "colour_CIELAB": {"L*": 91, "a*": -1, "b*": 0, "C*": 1}, "sunlight_absorbed_by_an_opaque_piece_percent": 23, "daylight_through_a_10_nm_film_percent": 11, "width_of_hyperbolic_range_eV": 0.0, "absorption_of_a_small_sphere_in_water_um2_per_um3": {"400 to 700 nm": 7.0, "700 to 1350 nm": 2.1}, "mean_interband_ε2_from_800_to_2500_nm": 81}, "ground_state": {"method": "r²SCAN", "program": "dft", "energy_above_hull_meV_per_atom": 80, "magnetic_order": "none"}, "notes_on_the_results": {"notes": ["The free electrons' plasma energy is 5.88 eV (7.1 along a, 5.1 along b and 5.3 along c). The plasmon is given for light polarised along a, where the crystal conducts best. With the transitions between bands, the lowest plasmon lies at 12.26 eV, where that polarisation's ε₁ rises through zero and ε₂, with the free electrons' part, is 0.57.", "Up to 8 eV, the mean ε₂ of the transitions between bands has a local peak of 103 at 0.8 eV. For light polarised along a, the ε₂ of the transitions between bands is already over 1 at 0.3 eV, the lowest energy that is looked at, so no onset is given. A clear window, in which it stays under 1 just above the plasmon, is looked for only where the plasmon lies under 5 eV.", "At 633 nm, depending on the polarisation, it reflects 82% along a, 73% along b and 76% along c, a contrast of 10 points by the unrounded values.", "The absorption of a small sphere of it in water has no strong, clear peak between 0.5 and 5 eV, but rises to 79 μm² per μm³ by 5 eV. The sphere's plasmon needs ε₁ near −3.5 and a small ε₂.", "From 0.55 eV to 0.83 eV, ε₁ is negative for one polarisation and positive for another. But to count as hyperbolic it has to be larger in size than ε₂ in both, and no such range is 0.05 eV wide. Within that stretch it comes nearest at 0.65 eV, where ε is −70 + 103i along a, 5.0 + 91i along b and 18 + 119i along c.", "The remaining notes are on the crystal's structure and ground state.", "The crystal's relaxation began in space group C2/m with 13 atoms in the primitive cell, and ended within 0.03 Å of the higher symmetry of space group Fmmm."]}, "run_times": {"this_property": ["r²SCAN single point with independent-particle optics (13 atoms, 375 k-points, 147 bands, k·p interpolation between the k-points): 58 s on 16 vCPUs (AMD EPYC)."]}}